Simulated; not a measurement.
{"formula": "BiSBr", "space_group": "Pnma", "property": "relaxed structure and ground state", "method": {"name": "PBE", "program": "dft", "in_general": "The crystal is relaxed with density functional theory in a plane-wave PAW code, using PBE, a GGA functional, with spin. DFT starts from a learned potential's guess (PET-MAD or PET-OMat) where that lies near the starting structure, and from the starting structure too where the guess goes far. A few collinear magnetic orders are tried wherever a moment survives, and the relaxation keeps the starting symmetry unless such an order lowers it. All this is at 0 K, for perfectly ordered crystals, without zero-point energy, spin–orbit coupling, a Hubbard U or long-range dispersion forces.", "caveats": ["Spin–orbit coupling, which is left out, may narrow this gap. In our tests on 266 insulators with bismuth, pooled over methods from PBE and r²SCAN to hybrids and G₀W₀, it took 0.45 eV off the gap in the median, and up to 1.7."]}, "values": {"volume_Å3_per_atom": 32.06, "density_g_per_cm3": 5.54, "formation_energy_eV_per_atom": -0.554, "band_gap_eV": 1.84, "least_direct_gap_eV": 1.85, "magnetic_order": "none"}, "structure": {"cell": {"a": 8.179, "b": 4.067, "c": 11.565}, "sites": [["Bi", "4c", 0.1087, 0.25, 0.1249], ["S", "4c", 0.3195, 0.25, 0.4729], ["Br", "4c", 0.0487, 0.25, 0.7131]], "relaxed_in": "PBE", "starting_structure": "a calculated one from the Materials Project", "before_relaxation": {"space_group": "Pnma", "cell": {"a": 8.39, "b": 4.085, "c": 10.011}, "sites": [["Bi", "4c", 0.128, 0.25, 0.1326], ["S", "4c", 0.3347, 0.25, 0.4524], ["Br", "4c", 0.0126, 0.25, 0.6789]]}}, "notes_on_the_results": {"notes": ["Relaxed BiSBr: space group Pnma, 12 atoms in the primitive cell, 32.06 Å³ per atom, 5.54 g/cm³", "Neighbours: Bi has 3 S (1 at 2.62 and 2 at 2.75 Å) and 4 Br (2 at 3.05 and 2 at 3.61 Å). S has 3 Bi (1 at 2.62 and 2 at 2.75 Å). Br has 4 Bi (2 at 3.05 and 2 at 3.61 Å, the nearest two 84° apart). The shortest Bi–Bi distance is 3.96 Å.", "The strongest bonds, judged by their lengths, form chains, and the shortest contact between those is S–Br at 3.55 Å.", "DFT ends in this structure from a learned potential's guess, which lay near the starting structure.", "Formation energy: −0.554 eV per atom, from rhombohedral Bi (space group R-3m), orthorhombic S₈ (space group Fddd) and solid Br₂ (space group Cmce).", "Magnetism: no moments survive from a start with parallel spins.", "Band gap (PBE): 1.84 eV, indirect, from a point near k = (0, 0, 0.17) to Γ. At their nearest, the two edges' k-points lie 0.09 Å⁻¹ apart. The least direct gap is 1.85 eV, at Γ. Spin–orbit coupling, which is left out, may narrow this gap. In our tests on 266 insulators with bismuth, pooled over methods from PBE and r²SCAN to hybrids and G₀W₀, it took 0.45 eV off the gap in the median, and up to 1.7. Here k is in the reciprocal axes of the conventional cell."]}, "run_times": {"this_calculation": ["PBE single point (12 atoms, 36 k-points, spin-polarised): 18 s on 4 vCPUs (Intel Xeon).", "PBE relaxation, 2 runs (12 atoms): 26 s (24 k-points, 4 steps) and 2.1 min (36 k-points, 23 steps) on 4 vCPUs (Intel Xeon).", "PBE relaxation (12 atoms, 120 k-points, 2 steps): 5 s on 16 vCPUs (AMD EPYC).", "PBE single point with band energies, 2 runs (12 atoms, 24 k-points): 13 s (bands at 22 k-points) and 24 s (bands at 67 k-points) on 4 vCPUs (Intel Xeon).", "Together these used 15 vCPU-minutes."]}}